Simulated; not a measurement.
{"formula": "BaMg3Ag", "space_group": "P6_3/mmc", "property": "Bader charges", "method": {"name": "r²SCAN, with Bader's analysis of the density", "program": "our DFT code", "known_error": "In our tests on over 100 crystals, our DFT code's and VASP's mean charges of an element differed by 0.01 e in the median, and by about 0.3 e at most, in perchlorates, where our DFT code's match a calculation with all the electrons."}, "notes": ["A Bader charge is not an oxidation state: in a salt it's usually smaller, and in an alloy it also counts how the atoms share the space.", "Our own script averages the atoms' charges, and gives any maximum of the density on a bond between two like atoms of a non-metal or metalloid to those atoms.", "Electrons between the atoms, as in an electride, count as an atom's unless the density has a maximum there."], "structure": {"cell": {"a": 7.27, "c": 6.185}, "sites": [["Ba", "2c", "1/3", "2/3", 0.25], ["Mg", "6h", 0.8181, 0.6362, 0.25], ["Ag", "2a", 0, 0, 0]], "relaxed_in": "r²SCAN", "starting_structure": "a calculated one from the Alexandria database"}, "values": {"mean_charges_e": {"Ba": 0.92, "Mg": 0.48, "Ag": -2.36}, "mean_basin_volumes_Å3": {"Ba": 32.6, "Mg": 21.4, "Ag": 44.8}}, "ground_state": {"method": "r²SCAN", "program": "our DFT code", "energy_above_hull_meV_per_atom": 105, "magnetic_order": "none"}, "run_times": {"this_property": ["Our DFT code, r²SCAN single point with Bader charges (10 atoms, 392 k-points): 24 s on 4 vCPUs (Intel Xeon)."]}}